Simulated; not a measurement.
{"fragment": "AlH(CH3)", "formula": "AlCH4", "covered_by": "Cu*, 32 in the cell, or 21.9 a nm²", "face": "θ-CuAl₂(001)", "about": "Part of a network of reactions for the thermal atomic layer deposition of CuAl2 on itself. The slab was cut from the crystal at rev-vdW-DF2's lattice (a = 6.044, c = 4.870 Å), and is 7.1 Å thick, with its lowest 55% of atoms held and Al outermost. In rev-vdW-DF2 it had the lowest surface energy of 29 endings of 9 low-index faces that aren't polar, each in its smallest cell, at chemical potentials midway between those of the film's equilibria with its two neighbouring solids. In rev-vdW-DF2's tests of this slab with Cl, CO and an adatom, a finer k-mesh than the energies' moved an energy of adsorption by up to 0.07 eV (5.8%), a wider cell (where the site was the same) by 0.02 eV (1.8%), and more held layers by 0.10 eV (8.0%), where the percentages are of those energies' mean size. The film is taken to be this form of the crystal, though it may grow in another, or be amorphous.", "method": "Plane-wave PAW DFT in our DFT code. rev-vdW-DF2 made the structures and vibrations, from starts that learned potentials proposed, and r²SCAN+rVV10, optB88-vdW and RPBE are single points on those structures. optB88-vdW is close kin to rev-vdW-DF2, so their agreement shows little. RPBE has no dispersion, so it binds large fragments too weakly, to the slab and to each other. A star marks what is adsorbed. Energies are electronic, with no zero-point energy unless they say so. PET-MAD ran with D3 dispersion. The slab is Al64Cu24, with its lowest 48 atoms held, in a cell of 1.46 nm² by 27.5 Å, with a dipole correction. Its k-mesh is 3×3 for structures and 3×3 for energies, which are extrapolated from a Gaussian smearing of 0.2 eV. Each energy had a search for lower electronic states. rev-vdW-DF2's also tested for a magnet, and the other methods have spin only where it found one. In a bond or a structure the slab's atoms are marked (s) and the layer's (l), and z is from the slab's highest atom under the layer alone. Atoms count as bonded within 1.22 times the sum of their covalent radii plus 0.1 Å, and hollows of different stacking aren't told apart. Wavenumbers are with the slab held still, so by the reduced mass the stretch of a bond to one of its atoms is too low, by up to about half where that atom is much the lighter. The layer is held still too, so the stretch of a heavy atom's bond to one of its light atoms can be several times too low. The layer serves as the surface. Its atoms stay near their places in the lowest arrangement found in which all touch the slab, and none of the slab's moves by over about 1.8 Å. Each energy is taken against that layer alone. Whatever the equation names is added to the whole layer. Whether such a layer would form, or last at a process's temperature, isn't tested here.", "the_layer_alone_in_rev-vdW-DF2": {"copies_by_their_bonds": {"Cu to 2 Al": 9, "Cu to 4 Al and 1 Cu": 8, "Cu to 1 Al": 6, "Cu to 3 Al": 5, "Cu to 7 Al and 1 Cu": 2, "Cu to 6 Al and 1 Cu": 1, "Cu to 6 Al and 2 Cu": 1}, "contacts_of_bonding_length_between_copies": {"Cu–Cu": 73}, "it_rebuilds_the_face": "It moves atoms of the slab by up to about 1.6 Å."}, "known_errors": ["Against 9 binding energies of H, O and small molecules on Ru, Rh and Ir, derived from measurements, the mean absolute error was 0.33 eV (29% of the mean size) in rev-vdW-DF2, 0.49 (43%) in r²SCAN+rVV10, 0.33 (29%) in optB88-vdW and 0.29 (25%) in RPBE. In rev-vdW-DF2, all of them were too strong. RPBE's error is mostly that of NH₃ and two alkanes, which it binds too weakly or not at all. In rev-vdW-DF2, 7 differences between them of over 0.2 eV (0.61 on average) were 25% off, and 100% had the right sign. So rev-vdW-DF2 missed our pass mark (0.2 eV and 25%, with differences under 50% off and 85% right in sign). Trends between faces are barely tested. No measured case had a halogen, a precursor or a large ligand, or was on Mo or a compound.", "In all 26 whole reactions that were checked against tabulated enthalpies (of metal halides, carbonyls and RuO₄), all four methods put the way from the gaseous precursor to the film too far uphill, by a mean 1.6 to 1.9 eV a molecule (47% to 57% of the mean size). Their spread doesn't show this error, and how it's shared among the steps is unknown.", "That check is of clean faces. Among spectators only two values were checked, water's binding among O on Ru and CO's barrier to burning among O on Rh (with 0.44 of a layer, against the measured 0.5), and the mean absolute error was 0.18 eV (20% of the mean size) in rev-vdW-DF2, 0.33 (37%) in r²SCAN+rVV10, 0.18 (21%) in optB88-vdW and 0.27 (30%) in RPBE. These are too few for a pass.", "A lower arrangement may exist. A fragment that is no step's reactant has seldom had such a start.", "Of 161 random states and tops on covered faces, a search twice as long from another seed found one lower by over 0.1 eV for 29 (18%), by 1.12 eV at most, and only a higher one for 25. It found one for 1 of the 2 that had none.", "In 14 random cases with no spin in the narrower cells, VASP's r²SCAN+rVV10 gave the saddles' heights over their two ends within 0.008 eV of this program's on average (1.0% of their mean size), and 0.04 eV at worst."], "search": "The learned potential PET-MAD relaxed 40 starts, and then 16 changes to the lowest. Another learned potential relaxed the lowest again, with more starts. DFT relaxed 5 of the proposed structures.", "reaction": "Al(solid) + CH4(g) → AlH(CH3)*", "its_energy_eV": {"covered": {"rev-vdW-DF2": -0.99, "r²SCAN+rVV10": -1.22, "optB88-vdW": -1.07, "RPBE": -0.51, "range": "0.71 eV, 75% of their mean size (0.23 eV without RPBE)", "signs": "agree"}, "clean": {"rev-vdW-DF2": 0.0, "r²SCAN+rVV10": 0.04, "optB88-vdW": -0.22, "RPBE": 0.23}}, "rise_from_the_clean_face_eV": {"rev-vdW-DF2": -0.99, "r²SCAN+rVV10": -1.26, "optB88-vdW": -0.85, "RPBE": -0.74, "range": "0.52 eV, 54% of their mean size (0.41 eV without RPBE)", "signs": "agree"}, "in_rev-vdW-DF2": {"bonded": "Al to 6 Cu; H to 2 Cu", "bonded_on_the_clean_face": "Al to 3 Al; H to 1 Al", "bonds_to_the_slab_Å": {"Al1–Cu(l)": [2.52, 2.55, 2.59, 2.63, 2.64, 2.75], "H6–Cu(l)": [1.69, 1.69]}, "own_bonds_Å": {"Al1–C2": 1.97, "C2–H3": 1.1, "C2–H4": 1.1, "C2–H5": 1.1}, "bader_charge_e": 0.66, "bader_charges_e": {"Al1": 1.73, "C2": -0.71, "H3": 0.01, "H4": 0.01, "H5": 0.01, "H6": -0.38}, "work_function_eV": {"the_layer_alone": 4.66, "with_it": 4.65}, "wavenumbers_cm-1": "70 76 85 131 158 198 339 621 638 645 1025 1157 1185 1390 1394 2932 3016 3018", "structure_Å": "Al1 0.00 0.00 3.10; C2 0.59 0.18 4.96; H3 0.96 -0.78 5.35; H4 1.40 0.91 5.02; H5 -0.24 0.51 5.60; H6 -2.06 -0.56 3.37; Cu(l) -2.30 0.64 2.21; Cu(l) 0.95 -2.34 2.01; Cu(l) -0.25 1.88 1.33; Cu(l) 2.01 -0.15 1.40; Cu(l) -1.73 -1.84 2.31; Cu(l) -0.29 -0.65 0.68"}, "doubts": ["Some of these results are doubtful; see the notes after them."], "notes_on_the_results": {"doubts": ["AlH(CH3)* moves distant atoms of the slab or the layer by up to 1.46 Å, so its energy may include a change of the face itself.", "In rev-vdW-DF2 4 of 5 starts of AlH(CH3)* didn't stay as they were. The lowest of those became Al(CH3)* + H*, 0.25 eV below the given state, which may be short-lived.", "The layer itself may not last. In rev-vdW-DF2 a structure of it in which one of the slab's atoms left its site lay 0.98 eV lower, and was set aside."]}, "run_times": ["a search for a fragment's layers with the learned potential PET-MAD (123 atoms): 3,510 s on 16 vCPUs (AMD EPYC).", "anneals by molecular dynamics, and relaxations with a learned potential, and not DFT (120 atoms): 101 s on one shared H100.", "relaxations with a learned potential, and not DFT, 2 runs (120 to 126 atoms): 2 to 33 s each on one shared H100.", "rev-vdW-DF2 relaxation of a slab in our DFT code, 9 runs (120 to 126 atoms): 137 to 1,089 s each on 32 vCPUs (AMD EPYC, Intel Xeon).", "rev-vdW-DF2 single point on a slab in our DFT code, with a search for lower electronic states, 6 runs (120 to 126 atoms): 61 to 784 s each on 16 vCPUs (AMD EPYC, Intel Xeon).", "a search for a fragment's poses with the learned potential PET-MAD (126 atoms): 566 s on 16 vCPUs (AMD EPYC).", "r²SCAN+rVV10 single point on a slab in our DFT code, with a search for lower electronic states, 3 runs (120 to 126 atoms): 202 to 253 s each on 16 vCPUs (AMD EPYC, Intel Xeon).", "optB88-vdW single point on a slab in our DFT code, with a search for lower electronic states, 3 runs (120 to 126 atoms): 73 to 137 s each on 16 vCPUs (AMD EPYC, Intel Xeon).", "RPBE single point on a slab in our DFT code, with a search for lower electronic states, 3 runs (120 to 126 atoms): 116 to 171 s each on 16 vCPUs (Intel Xeon).", "rev-vdW-DF2 force constants of an adsorbate by finite differences in our DFT code (126 atoms): 1,468 s on 16 vCPUs (AMD EPYC).", "rev-vdW-DF2 relaxation of a slab in our DFT code (120 atoms): 263 s on 16 vCPUs (AMD EPYC)."]}